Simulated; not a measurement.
{"formula": "SrEu2PdO5", "space_group": "P4/mbm", "property": "band gap", "method": {"name": "HSE06, without phonons or spin–orbit coupling", "program": "dft", "known_error": "We have no test on trivalent europium, whose empty 4f level may set the gap, and in our tests on three chalcogenides of divalent europium, whose gaps start from 4f levels, HSE06 was 1 to 1.5 eV narrower than the measured gap."}, "notes": ["The least direct gap is taken within one spin.", "HSE06 with spin–orbit coupling isn't set up here for magnets.", "Spin–orbit coupling, which is left out, splits a partly filled f shell, and may change this gap markedly.", "The remaining notes are on the crystal's structure and ground state.", "r²SCAN puts Eu's filled 4f levels too high, which narrows the gap of a compound of divalent Eu or closes it, and its volume can be 5% too small. It also binds trivalent Eu too weakly, by about 0.6 eV for each Eu atom beyond its usual error, in our test against measurement.", "r²SCAN can choose the wrong magnetic order, or give one to a crystal that really has none."], "caution": "The crystal's structure or ground state is in some doubt; see the notes after the results.", "structure": {"cell": {"a": 6.578, "c": 5.847}, "sites": [["Sr", "2a", 0, 0, 0], ["Eu", "4h", 0.1739, 0.6739, 0.5], ["Pd", "2d", 0, 0.5, 0], ["O", "2b", 0, 0, 0.5], ["O", "8k", 0.3539, 0.8539, 0.2454]], "relaxed_in": "r²SCAN", "starting_structure": "a guess, made by putting other elements into a known structure and scaling its cell"}, "values": {"band_gap_eV": 2.33, "gap_type": "indirect, but nearly direct", "valence_top_at": "Z", "conduction_bottom_at": "R", "least_direct_gap_eV": 2.34, "least_direct_gap_at": "Z", "band_gap_with_spin_orbit_eV": null}, "ground_state": {"method": "r²SCAN", "program": "dft", "energy_above_hull_meV_per_atom": 50, "band_gap_eV": 0.05, "magnetic_order": "ferromagnetic", "kind_of_order_is_decided_in_this_method": false}, "notes_on_the_results": {"notes": ["Both edges belong to the majority spin.", "The remaining notes are on the crystal's structure and ground state.", "Its Eu has a moment of about 6 μB, which marks it as trivalent, or nearly so. The real trivalent ion has no moment in its ground state, since its orbital moment, which is left out here, cancels its spin. r²SCAN also puts its one empty majority-spin 4f level at or just above the Fermi level, which closes any real gap or makes it far too narrow.", "The magnetic order is undecided, since an order that lay near or below parallel spins in rougher runs has no final run on this structure.", "A distortion to a lower symmetry shifts atoms by up to 0.02 Å, which is averaged out in the structure that is given."]}, "run_times": {"this_property": ["HSE06 single point with band energies (18 atoms, 36 k-points, bands at 9 k-points, spin-polarised): 85 s on 16 vCPUs (Intel Xeon)."]}}